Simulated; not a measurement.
{"formula": "MnTeS", "space_group": "P3m1", "property": "optical response and colour of a metal", "method": {"name": "r²SCAN+rVV10", "program": "dft", "known_error": "In our tests on 21 metals, its reflectance near 633 nm missed the measured one by 4 percentage points in the median, but by 19 to 28 in copper, TiN and AuAl₂, and in an earlier test by 38 in VN."}, "notes": ["The spectrum is that of independent particles, without local fields or spin–orbit coupling. The free electrons' damping isn't calculated, but taken as 0.1 eV. The transitions between bands are smeared by 0.1 eV, and their lifetimes, which would smooth peaks and dips, are left out.", "A reflectance is a flat surface's at normal incidence, and the colour is that of its mirror reflection in daylight. They and ε are means over polarisations. The film is free-standing and has that mean ε, and the sunlight is AM1.5G. The sphere is far smaller than the wavelength, and a value for a range is a mean over photon energy.", "These are the figures of the magnetic order that is given, and can change much with that order. The plasma energy and colour can be far off if the moments are false. Local fields would change ε most for light polarised perpendicular to its layers.", "The lowest plasmon is taken as the first energy at which ε₁ rises through zero with an ε₂ under 2, or under 5 if that zero is sharp. The strongest peak of energy loss can lie far higher.", "The remaining notes are on the crystal's structure and ground state.", "Without a U, r²SCAN+rVV10 can turn an insulating sulfide or selenide with moments into a metal, as r²SCAN did GaV₄S₈ in our tests, though most such metals had no gap in HSE06 either.", "r²SCAN+rVV10 can give a metal moments that are too large, or that the real one lacks, and can choose the wrong order.", "r²SCAN's large moments on Mn made several metals' volumes over 5% too large in our tests."], "values": {"unscreened_plasma_energy_of_free_electrons_eV": 3.38, "least_unscreened_plasma_energy_over_polarisations_eV": 2.9, "polarisation_of_plasmon_and_onset": "across c", "lowest_plasmon_eV": 6.89, "interband_onset_eV": null, "reflectance_percent": {"450 nm": 43, "550 nm": 48, "633 nm": 46, "650 nm": 45}, "permittivity_at_633_nm": {"ε1": 6.2, "ε2": 16}, "interband_ε2": {"0.5 eV": 16, "0.75 eV": 15, "1 eV": 16, "1.25 eV": 18, "1.5 eV": 13, "2 eV": 16, "3 eV": 9.5, "5 eV": 5.3}, "colour_CIELAB": {"L*": 74, "a*": -2, "b*": 4, "C*": 5}, "sunlight_absorbed_by_an_opaque_piece_percent": 54, "daylight_through_a_10_nm_film_percent": 29, "width_of_hyperbolic_range_eV": 0.0, "absorption_of_a_small_sphere_in_water_um2_per_um3": {"400 to 700 nm": 18, "700 to 1350 nm": 6.9}, "mean_interband_ε2_from_800_to_2500_nm": 16}, "structure": {"cell": {"a": 3.62, "c": 5.772}, "sites": [["Mn", "1a", 0, 0, 0], ["Te", "1b", "1/3", "2/3", 0.2944], ["S", "1c", "2/3", "1/3", 0.8017]], "relaxed_in": "r²SCAN+rVV10", "starting_structure": "a calculated one from the Alexandria database"}, "ground_state": {"method": "r²SCAN+rVV10", "program": "dft", "energy_above_hull_meV_per_atom": 153, "magnetic_order": "ferromagnetic"}, "notes_on_the_results": {"notes": ["The free electrons' plasma energy is 3.38 eV (3.6 across c and 2.9 along c). The plasmon is given for light polarised across c, where the crystal conducts best. That polarisation's ε₁ first rises through zero at 0.85 eV, but with an ε₂ of 16 that is too damped to count as a plasmon. The lowest zero that is sharp, or has little loss, is the plasmon at 6.89 eV. By axis, the lowest plasmons are: 6.89 eV (a zero at 0.85 eV is too damped) across c and none under 8 eV (a zero at 0.71 eV is too damped) along c.", "Up to 8 eV, the mean ε₂ of the transitions between bands has local peaks of 20 at 1.2 eV and 17 at 2.1 eV. For light polarised across c, the ε₂ of the transitions between bands is already over 1 at 0.3 eV, the lowest energy that is looked at, so no onset is given. A clear window, in which it stays under 1 just above the plasmon, is looked for only where the plasmon lies under 5 eV.", "At 633 nm, depending on the polarisation, it reflects 48% across c and 40% along c, a contrast of 8 points.", "Between 0.5 and 5 eV, a small sphere of it in water absorbs with its most prominent peak at 3.76 eV, where its cross-section for each volume is 48 μm² per μm³ and ε is −0.45 + 6.6i for the polarisation that absorbs most. By 5 eV that cross-section has risen further, to 80. The sphere's plasmon needs ε₁ near −3.5 and a small ε₂.", "From 3.02 eV to 3.80 eV, ε₁ is negative for one polarisation and positive for another, and that is the widest of several such stretches. But to count as hyperbolic it has to be larger in size than ε₂ in both, and no such range is 0.05 eV wide. Within that stretch it comes nearest at 3.55 eV, where ε is −0.89 + 8.5i across c and 0.98 + 9.1i along c.", "The remaining notes are on the crystal's structure and ground state.", "Another structure of this formula, one built by analogy with a form of ReTeS, in space group F-43m, lies 38 meV per atom below the crystal."]}, "run_times": {"this_property": ["r²SCAN+rVV10 single point with independent-particle optics (3 atoms, 3,600 k-points, 46 bands, k·p interpolation between the k-points, spin-polarised): 69 s on 16 vCPUs (Intel Xeon)."]}}